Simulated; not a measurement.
{"formula": "C15H11NO3", "space_group": "P-1", "property": "relaxed structure and formation energy", "method": {"name": "r²SCAN+rVV10", "program": "dft", "known_error": "On molecular and organic crystals with hydrogen in our tests, none with a Hubbard U, it put 14 formation energies 0.1 eV per atom below their measured enthalpies, and made volumes 5% too small, on average. Its competing phases and elements may have used any of our builds. Put on one zero, their energies agreed within 0.13 meV per atom in nine of ten, but about one magnetic run in fifty ended in another state."}, "notes": ["The hull is built from a list of measured and predicted phases of these elements, in the same method. Most of those were relaxed by a learned potential and then loosely by DFT, which in a few left the potential's cell as it was.", "The formation energy leaves out zero-point energy, which matters with so much hydrogen.", "The cohesive energy is relative to free atoms, and not to free molecules.", "An organic compound can lie far above the hull and still keep, since its bonds change only over high barriers.", "The groups are judged by their atoms' distances, and leave out bonds to metals.", "A label such as C1 counts that element's sites, in the structure's order.", "The formation energy is relative to graphite, H₂ molecules, O₂ molecules and N₂ molecules.", "Our list of phases has no other structure of this formula, so none was compared.", "In a crystal of molecules, the gap in r²SCAN+rVV10 was typically 35 to 45% narrower than by G₀W₀ in our tests."], "structure": {"cell": {"a": 6.37, "b": 9.653, "c": 10.149, "alpha": 66, "beta": 74.45, "gamma": 75.82}, "sites": [["C", "2i", 0.0277, 0.2021, 0.4438], ["C", "2i", 0.0171, 0.3388, 0.8009], ["C", "2i", 0.0369, 0.3143, 0.9417], ["C", "2i", 0.0655, 0.8484, 0.4086], ["C", "2i", 0.092, 0.7843, 0.6599], ["C", "2i", 0.1147, 0.7454, 0.9146], ["C", "2i", 0.1871, 0.3961, 0.6854], ["C", "2i", 0.1979, 0.3168, 0.1215], ["C", "2i", 0.2202, 0.3488, 0.9647], ["C", "2i", 0.28, 0.8834, 0.3599], ["C", "2i", 0.3072, 0.8201, 0.6114], ["C", "2i", 0.3718, 0.4298, 0.7095], ["C", "2i", 0.3733, 0.9367, 0.2023], ["C", "2i", 0.3901, 0.4072, 0.8503], ["C", "2i", 0.3994, 0.8677, 0.4635], ["H", "2i", 0.0295, 0.1364, 0.6716], ["H", "2i", 0.1251, 0.6873, 0.2186], ["H", "2i", 0.1348, 0.8641, 0.887], ["H", "2i", 0.1929, 0.2295, 0.4069], ["H", "2i", 0.1755, 0.4154, 0.5743], ["H", "2i", 0.2789, 0.676, 0.9115], ["H", "2i", 0.3717, -0.0029, 0.9437], ["H", "2i", 0.4036, 0.8088, 0.6892], ["H", "2i", 0.4346, 0.105, 0.5731], ["H", "2i", 0.5006, 0.4759, 0.6174], ["H", "2i", 0.4718, 0.5621, 0.1297], ["O", "2i", 0.27, 0.9475, 0.11], ["O", "2i", 0.3274, 0.3361, 0.1803], ["O", "2i", 0.4272, 0.0277, 0.8334], ["N", "2i", 0.0016, 0.7385, 0.8094]], "relaxed_in": "r²SCAN+rVV10", "before_relaxation": {"source": "a measured one from the Crystallography Open Database", "space_group": "P-1", "cell": {"a": 6.422, "b": 10.223, "c": 10.331, "alpha": 64.64, "beta": 74.42, "gamma": 76.33}, "sites": [["C", "2i", 0.0242, 0.1996, 0.445], ["C", "2i", 0.0235, 0.339, 0.806], ["C", "2i", 0.0396, 0.3154, 0.9457], ["C", "2i", 0.0654, 0.8478, 0.4101], ["C", "2i", 0.0911, 0.7851, 0.6573], ["C", "2i", 0.1133, 0.7451, 0.9112], ["C", "2i", 0.1892, 0.3983, 0.6912], ["C", "2i", 0.1945, 0.3176, 0.1232], ["C", "2i", 0.2176, 0.3519, 0.9666], ["C", "2i", 0.2779, 0.883, 0.3603], ["C", "2i", 0.3033, 0.8217, 0.6083], ["C", "2i", 0.3667, 0.4321, 0.7156], ["C", "2i", 0.3742, 0.9374, 0.2035], ["C", "2i", 0.3857, 0.4126, 0.8526], ["C", "2i", 0.395, 0.8693, 0.4614], ["H", "2i", 0.0155, 0.1433, 0.6564], ["H", "2i", 0.0959, 0.6845, 0.2102], ["H", "2i", 0.1311, 0.8447, 0.8885], ["H", "2i", 0.1661, 0.2221, 0.4141], ["H", "2i", 0.1805, 0.4155, 0.5967], ["H", "2i", 0.2554, 0.6854, 0.9119], ["H", "2i", 0.378, 0, 0.932], ["H", "2i", 0.3829, 0.8138, 0.675], ["H", "2i", 0.4634, 0.1076, 0.5699], ["H", "2i", 0.4776, 0.4694, 0.6369], ["H", "2i", 0.4964, 0.5616, 0.1318], ["O", "2i", 0.2664, 0.944, 0.1137], ["O", "2i", 0.3214, 0.3372, 0.1809], ["O", "2i", 0.4359, 0.0254, 0.836], ["N", "2i", 0.0016, 0.7389, 0.8069]]}}, "values": {"formation_energy_eV_per_atom": -0.219, "energy_above_hull_meV_per_atom": 173, "cohesive_energy_eV_per_atom": 5.38, "band_gap_eV": 2.93, "gap_is_direct": false, "least_direct_gap_eV": 3.0, "density_g_per_cm3": 1.55, "volume_Å3_per_atom": 9.04, "magnetic_order": "none", "covalent_groups_of_non_metals_per_formula_unit": {"C15H11NO3": 1}, "dimensions_of_bonding": 0, "is_polar": false, "nearest_neighbours_Å": {"H–O": 1.02, "C–H": 1.08, "C–O": 1.22, "C–C": 1.38, "C–N": 1.39}, "neighbours": {"C1, C2, C4, C7, C11, C12, C14 and C15": "1 H at 1.08 to 1.09 Å and 2 C at 1.38 to 1.41 Å (C–C–C 117 to 121°)", "C3, C9 and C10": "3 C at 1.39 to 1.49 Å", "C5": "1 N at 1.39 Å and 2 C at 1.40 and 1.41 Å", "C6": "2 H at 1.09 and 1.10 Å (108° apart), 1 N at 1.47 Å and 1 C at 1.49 Å (N–C–C 103°)", "C8": "1 O at 1.22 Å, 1 N at 1.39 Å and 1 C at 1.47 Å", "C13": "2 O at 1.24 and 1.31 Å (123° apart) and 1 C at 1.47 Å", "H1, H2, H3, H4, H5, H6, H8, H9, H10 and H11": "1 C at 1.08 to 1.10 Å", "H7": "1 O at 1.02 Å, facing 1 O at 1.55 Å (O–H···O 175°)", "O1 and O2": "1 C at 1.22 to 1.24 Å", "O3": "1 H at 1.02 Å and 1 C at 1.31 Å", "N": "3 C (2 at 1.39 and 1 at 1.47 Å)"}, "lowest_mixture_of_other_formulas": [{"formula": "C", "share_of_atoms": 0.483}, {"formula": "NH3·H2O", "space_group": "Pbca", "share_of_atoms": 0.233, "formation_energy_eV_per_atom": -0.675}, {"formula": "H2O", "space_group": "R-3", "share_of_atoms": 0.2, "formation_energy_eV_per_atom": -1.067, "structure_is_from": "the Materials Project"}, {"formula": "CH4", "space_group": "I-43m", "share_of_atoms": 0.083, "formation_energy_eV_per_atom": -0.258, "structure_is_from": "the Materials Project"}], "energy_above_that_mixture_meV_per_atom": 173}, "measured": ["Measured at an unlisted temperature: a = 6.422 Å, b = 10.223 Å, c = 10.331 Å, α = 64.64°, β = 74.42° and γ = 76.33° (Chen et al., Chemical communications (Cambridge, England), 2009; COD 7104705). The relaxed volume is 7.2% smaller. In the measured cell, the relaxed fractional coordinates put every atom but H within 0.08 Å of its measured place, and every H within 0.25 Å. A measured place of H is often rough, above all where it was found with X-rays, which hardly see H and put it too near the atom that it is bonded to."], "notes_on_the_results": {"notes": ["DFT reaches this structure both by itself and after a learned potential has taken the relaxation's first steps. No distortion of lower symmetry was looked for, except any that an order of spins or orbitals brings, so the crystal may be unstable against one.", "Its volume ends 7% smaller than in the measured structure from which it began. The calculation leaves out thermal and zero-point expansion.", "The strongest bonds, judged by their lengths, form separate C₁₅H₁₁O₃N groups, and the shortest contact between those is H–O at 1.55 Å. Between atoms other than H it is O–O at 2.57 Å.", "No moments survive from a start with parallel spins.", "The band gap is indirect, from Γ to a point near k = (0.14, 0.14, 0.5). The least direct gap lies at a point near k = (0.1, 0.04, 0.27). Here k is in the reciprocal axes of the conventional cell."]}, "run_times": {"relaxation_and_ground_state": ["The learned potential PET-MAD, first guess at the structure, which DFT may not use (60 atoms): 68 s on 4 vCPUs (AMD EPYC).", "r²SCAN+rVV10 single point, 2 runs (60 atoms, 24 k-points, spin-polarised): 41 to 44 s each on 16 vCPUs (Intel Xeon).", "r²SCAN+rVV10 relaxation, 5 runs (60 atoms): from 10 s (24 k-points, 2 steps) to 23 s (24 k-points, 13 steps) on 16 vCPUs, summing to 79 s.", "r²SCAN+rVV10 single point with band energies, 4 runs (60 atoms, 24 k-points): from 10 s (bands at 34 k-points) to 27 s (bands at 17 k-points) on 16 vCPUs, summing to 73 s.", "Together these used 68 vCPU-minutes."]}}